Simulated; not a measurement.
{"formula": "SrFeO3", "space_group": "Pm-3m", "property": "magnetic ground state among collinear orders", "method": {"name": "r²SCAN+U (U = 2.5 eV on Fe)", "program": "dft", "known_error": "On oxides and halides with a U in our tests, it told rightly whether a magnet has a net moment or is an antiferromagnet in 158 of 184, missed measured ordered moments by 0.3 μB on average, and gave an order to 10 of 11 that really have none."}, "notes": ["The moments are spins alone, and a site's is that within a sphere whose radius is about 0.4 of its atom's shortest bond.", "The polarisation is averaged over about 0.1 eV."], "caution": "Some of these results are doubtful; see the notes after them.", "structure": {"cell": {"a": 3.85}, "sites": [["Sr", "1a", 0, 0, 0], ["Fe", "1b", 0.5, 0.5, 0.5], ["O", "3c", 0, 0.5, 0.5]], "relaxed_in": "r²SCAN+U (U = 2.5 eV on Fe)", "starting_structure": "a calculated one from the Materials Project"}, "values": {"magnetic_order": "ferromagnetic", "kind_of_order_is_decided_in_this_method": true, "net_moment_μB_per_formula_unit": 4.0, "magnetisation_T": 0.82, "site_moments_μB": {"Fe": 3.5, "O": 0.06}, "spin_polarisation_at_fermi_level_percent": 97, "whole_band_gap_of_the_insulating_spin_eV": 1.07, "list_of_orders": [{"order": "parallel spins", "energy_meV_per_magnetic_atom": 0}, {"order": "spins opposed in 1/6 of the Fe–Fe pairs at 3.85 Å", "energy_meV_per_magnetic_atom": 31}, {"order": "spins opposed in 1/3 of the Fe–Fe pairs at 3.85 Å", "energy_meV_per_magnetic_atom": 104}, {"order": "spins opposed in 2/3 of the Fe–Fe pairs at 3.85 Å", "energy_meV_per_magnetic_atom": 203}, {"order": "spins opposed in all of the Fe–Fe pairs at 3.85 Å", "energy_meV_per_magnetic_atom": 385}]}, "measured": ["The measured magnetic order is antiferromagnetic, helical, k = (0.129, 0.129, 0.129), at 2 K, by neutron diffraction, on a single crystal (Reehuis et al., arXiv:1207.0921, 2012).", "The measured ordered moment of its Fe atoms is 2.96 μB, at 2 K, by neutron diffraction, on a single crystal (Reehuis et al., arXiv:1207.0921, 2012).", "A real order can be non-collinear, or repeat over a longer distance than any of the few arrangements that are calculated.", "An ordered moment that is measured by neutrons includes the orbital part, and in an antiferromagnet is lowered by zero-point fluctuations of the spins, while a calculated one is the spin within a sphere.", "Measured: ordered moment 0.3 μB (for O, approximate value, neutron diffraction).", "Measured: ordered moment 2.96 μB (cubic perovskite, single crystal, for Fe, 2 K, single-crystal neutron diffraction).", "Measured: ordered moment 2.7 μB (perovskite, for Fe, 77 K, helical spin structure).", "Measured: saturation moment per atom 0.7 μB (in a saturating field, 4 K, pulsed-field magnetization along [111])."], "ground_state": {"method": "r²SCAN+U", "program": "dft", "energy_above_hull_meV_per_atom": 0}, "notes_on_the_results": {"notes": ["By their coarse meshes of k-points, the list's energies can be several meV off.", "The pairs that O bridges at over 140° are Fe–O–Fe at 3.85 Å (180°).", "This is the lowest state found from six collinear starts. The list's distances and energies, per Fe, are from rougher runs with fewer k-points, on the structure relaxed from parallel spins. With the two compared states relaxed and with the full k-points, the best other state lies 28 meV per Fe higher. The best other state turns over less often than the simplest orders do, as with two layers up and two down. Against parallel spins, one of the simplest lies at +96 meV per Fe with the full k-points, and any that had only a rougher run may lie lower. The list leaves out the state without moments, which lies at +2669.", "The Fe ions lie on a symmetry axis and, by a rough count from the net moment, may have their d level partly filled, and no run started from a Jahn–Teller distortion that alternates from ion to ion. So r²SCAN+U could have missed a gap that needs such a distortion, or an order of the orbitals or charges.", "The electrons with a U may settle in several states, and this is the lowest that a search found in this cell.", "It is a half-metal, with its gap in the minority spin.", "The crystal comes out as a metal with its U, which suits insulators: a U favours moments, and an order of charges or orbitals that would open a gap can be missed."]}}